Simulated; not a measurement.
{"formula": "Al6Ge5", "space_group": "R-3c", "property": "point defect", "of": {"defect": "interstitial H"}, "method": {"name": "r²SCAN supercell at one k-point, searched from several starting structures in PBEsol, corrected for its size, and set against HSE06's band edges", "program": "VASP 6.6.1, with our DFT code for the band edges and the permittivity, and pydefect 0.10.1 for the correction", "known_error": "Hydrogen's levels were 0.07 eV from measured ones on average in eight semiconductors; formation energies were 0.5 eV off for Schottky and Frenkel pairs, nearly all in halides, and a like calculation of neutral oxygen vacancies was 0.8 eV off."}, "notes": ["Charges from +1 to −1 were calculated, in a supercell of 66 atoms whose images lie 11.5 Å apart. There, at one mean-value k-point, away from Γ, VASP relaxed 13 defect structures with PBEsol, and then, with r²SCAN, the best at each charge that the defect held. A relaxation stops, often at its first step in the second functional, once it is predicted to gain under 4 meV more in the first or 8 meV in the second, and that gain is counted. One that runs out of steps may have up to 50 meV left. The size correction (after Kumagai and Oba) uses a static permittivity of 32 to 49 by axis.", "H₂ is taken as no richer than at 1000 K and 1 bar, and all else is at 0 K.", "Only its likeliest places were calculated, so a lower one may have been missed. Only the nearest neighbours are listed, so longer bonds may be left out."], "structure": {"cell": {"a": 11.456, "c": 11.665}, "sites": [["Al", "36f", 0.0763, 0.2388, 0.4091], ["Ge", "12c", 0, 0, 0.1435], ["Ge", "18e", 0.3498, 0, 0.25]], "relaxed_in": "r²SCAN", "starting_structure": "a calculated one from the Materials Project"}, "values": {"host_band_gap_eV": 0.83, "stable_charges": [1, -1], "transition_levels": [{"charges": "+1/-1", "above_valence_band_eV": 0.56, "below_conduction_band_eV": 0.27}], "formation_energy_with_fermi_level_at_valence_band_top_eV": {"+1": 0.98, "-1": 2.1}, "formation_energy_with_fermi_level_in_mid_gap_eV": 1.39, "growth_for_these_energies": {"favours_the_defect": "most", "chemical_potentials_from_elements_at_0_K_eV": {"H": -0.71}, "in_equilibrium_with": ["H₂ gas at 1000 K and 1 bar"]}}, "ground_state": {"method": "r²SCAN", "program": "our DFT code", "energy_above_hull_meV_per_atom": 47, "magnetic_order": "none"}, "notes_on_the_results": {"notes": ["Aligned by the mean electrostatic potential, HSE06's valence-band top lies 0.13 eV below r²SCAN's, and its conduction-band bottom 0.03 eV above r²SCAN's, whose gap is 0.67 eV with the supercell's settings. Unless it is said below, a deep level stays put while those edges move, so its depth changes by that edge's shift.", "The level (+1/−1) takes more than one electron at once (negative U), and there the charge 0 lies 0.27 eV higher by a hydrogen-like estimate.", "At a charge of +1, it has 1 Ge at 1.68 Å and 1 Al at 1.69 Å. At a charge of −1, it has 2 Al at 1.70 Å.", "The remaining notes are on the crystal's structure and ground state.", "At its size, the gap in r²SCAN is typically 20 to 40% too narrow, by our tests, and can be under half the real one."]}, "run_times": {"this_property": ["Our DFT code, r²SCAN single point (22 atoms, 3×3×3 k-mesh): 7 s on 4 vCPUs (AMD EPYC).", "Our DFT code, HSE06 single point with band energies (22 atoms, 54 k-points, bands at 6 k-points): 5.0 min on 16 vCPUs (AMD EPYC).", "Our DFT code, r²SCAN single point with band energies (22 atoms, 54 k-points, bands at 4 k-points): 11 s on 4 vCPUs (AMD EPYC).", "Our DFT code, r²SCAN DFPT Γ-point phonons, permittivity and Born charges with their ground state (22 atoms, 54 k-points, 250-point k-mesh for the density and further k-points of its own for the field's response): 2.5 min on 16 vCPUs (AMD EPYC).", "pydefect, finite-size charge corrections, 13 runs: 2 to 3 s each on 4 vCPUs (AMD EPYC), summing to 32 s.", "Its runs, timed or not, include those on the perfect crystal, and any on an element, but not those behind its hull of competing phases."]}}